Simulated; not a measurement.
{"formula": "Rb2NpSnTe4", "space_group": "P2/m", "property": "magnetic ordering temperature, exchange couplings and magnons", "method": {"name": "r²SCAN+rVV10 fit to collinear orders' energies, with a classical Monte Carlo", "program": "The DFT code and UppASD 6.0.2", "known_error": "Our tests had too few crystals with such spins to give its error."}, "notes": ["The couplings are from the energies of collinear orders, with the relaxed crystal held. 16 runs were made, in cells of up to 32 atoms. The k-meshes have 18 to 48 points.", "The Curie–Weiss temperature is much rougher than an ordering temperature, and can have the wrong sign where couplings compete.", "With the same couplings, quantum spins S would have mean-field and Curie–Weiss temperatures (S + 1)/S times as large as these classical ones.", "The remaining notes are on the crystal's structure and ground state.", "A partly filled 5f shell has several states in r²SCAN, and a calculation can end in one that is up to 0.1 eV per atom above the lowest, with another gap and another ranking of the magnetic orders.", "The ground state's moments on neptunium are the spins alone, without the orbital moments that spin–orbit coupling brings. The real moments on neptunium, and their order, may be quite different, or they may vanish.", "r²SCAN+rVV10 can choose the wrong magnetic order, or give one to a crystal that really has none."], "caution": "Some of these results are doubtful; see the notes after them.", "values": {"neel_temperature_K": null}, "structure": {"cell": {"a": 8.008, "b": 4.573, "c": 8.68, "beta": 107.11}, "sites": [["Rb", "1a", 0, 0, 0], ["Rb", "1e", 0.5, 0.5, 0], ["Np", "1f", 0, 0.5, 0.5], ["Sn", "1g", 0.5, 0, 0.5], ["Te", "2m", 0.2267, 0, 0.6992], ["Te", "2n", 0.2552, 0.5, 0.301]], "relaxed_in": "r²SCAN+rVV10", "starting_structure": "a calculated one from the Alexandria database"}, "ground_state": {"method": "r²SCAN+rVV10", "program": "dft", "energy_above_hull_meV_per_atom": 43, "magnetic_order": "antiferromagnetic"}, "notes_on_the_results": {"notes": ["Because of the f moments of Np, none of the figures below is given as a value.", "They are fitted to E = −Σ J e·e over pairs of unit vectors, so a positive J favours parallel spins. There are 5 couplings, out to 9.2 Å, which take in those of longer bonds. Of the couplings, 1 is too small to tell from none, and taken as none. The fit misses the energies by 0.21 meV per spin, where those energies span 9.5 meV per spin. So large a misfit could hide weak couplings that matter, so the results are rough. The spins are Np 3.0 μB, by the orders' net moments. Spin–orbit coupling is left out, and the functional describes the f moments of Np badly, so what follows may be far from the truth.", "The chief couplings in meV, each with the first atom's number of such neighbours and how their spins lie: Np–Np +1.26 (2 at 4.57 Å, parallel), −3.25 (2 at 8.01 Å, opposed), −0.24 (2 at 9.15 Å, parallel), −0.67 (4 at 9.22 Å, opposed).", "All of one atom's couplings add up to: Np +11.2 meV. In such a sum each counts as positive where it favours this order. In the model, parallel spins lie 9.2 meV per spin above this order, with the structure held.", "In the model this order is stable against every small turn, so no spiral, canting or other order lies lower.", "In a classical Monte Carlo (UppASD) it orders at 18 K, against 43 K in mean field. In one direction its order has next to no stiffness, since its layers or chains are hardly coupled or since couplings cancel, and a lone layer or chain of such spins never quite orders. So the Monte Carlo's figure is only an estimate: the temperature at which the order spreads across the finite sample that was simulated, or across one of its layers. Whether and where the real crystal orders would depend on its anisotropy and on quantum fluctuations, which are left out. The Curie–Weiss temperature is −28 K for these classical spins.", "Magnons, by UppASD's linear spin-wave theory without anisotropy: their band is 9.5 meV wide, and long waves travel at 7.4 km/s in the fastest direction. The long waves' speed in the slowest direction couldn't be settled. But the long waves depend too much on distant couplings for that to be given as a value.", "The remaining notes are on the crystal's structure and ground state.", "In r²SCAN+rVV10, a gap as narrow as this crystal's is often half the real one, or less."]}, "run_times": {"this_property": ["r²SCAN+rVV10 single point, 16 runs (spin-polarised): from 78 s (16 atoms, 48 k-points) to 5.3 min (32 atoms, 24 k-points) on 16 vCPUs, summing to 39 min.", "UppASD, classical Heisenberg Monte Carlo temperature scan with the model's ground state and spin waves (2 spins and 10 couplings per cell, supercells of some thousands of spins): 51 s on 16 vCPUs (AMD EPYC).", "Together these used 11 vCPU-hours."]}}